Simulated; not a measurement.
{"formula": "Sc4SnGeN", "space_group": "Cmcm", "property": "Bader charges", "method": {"name": "r²SCAN, with Bader's analysis of the density", "program": "our DFT code", "known_error": "In our tests on over 100 crystals, our DFT code's and VASP's mean charges of an element differed by 0.01 e in the median, and by about 0.3 e at most, in perchlorates, where our DFT code's match a calculation with all the electrons."}, "notes": ["Sites are numbered by element in the order of the structure's list, and are given only where an element's atoms differ by 0.05 e or more.", "A Bader charge is not an oxidation state: in a salt it's usually smaller, and in an alloy it also counts how the atoms share the space.", "Our own script averages the atoms' charges, and gives any maximum of the density on a bond between two like atoms of a non-metal or metalloid to those atoms.", "Electrons between the atoms, as in an electride, count as an atom's unless the density has a maximum there.", "The values leave out spin–orbit coupling."], "caution": "The crystal's structure or ground state is in some doubt; see the notes after the results.", "structure": {"cell": {"a": 6.085, "b": 14.637, "c": 6.089}, "sites": [["Sc", "4c", 0, 0.0869, 0.25], ["Sc", "4c", 0, 0.4051, 0.25], ["Sc", "8d", 0.25, 0.25, 0], ["Sn", "4c", 0, 0.6035, 0.25], ["Ge", "4c", 0, 0.8886, 0.25], ["N", "4c", 0, 0.2472, 0.25]], "relaxed_in": "r²SCAN", "starting_structure": "a calculated one from the Alexandria database"}, "values": {"mean_charges_e": {"Sc": 1.54, "Sn": -2.07, "Ge": -2.12, "N": -1.99}, "charges_of_unlike_sites_e": {"Sc1": 1.58, "Sc2": 1.53, "Sc3": 1.53}, "mean_basin_volumes_Å3": {"Sc": 11.8, "Sn": 39.1, "Ge": 35.7, "N": 13.8}}, "ground_state": {"method": "r²SCAN", "program": "our DFT code", "energy_above_hull_meV_per_atom": 51, "magnetic_order": "ferromagnetic", "kind_of_order_is_decided_in_this_method": false}, "notes_on_the_results": {"notes": ["The remaining notes are on the crystal's structure and ground state.", "The magnetic order is undecided, since the lowest states are too close to rank with confidence. DFT often gives a metal weak moments that the real one lacks, so this one's may not be real."]}, "run_times": {"this_property": ["Our DFT code, r²SCAN single point with Bader charges (14 atoms, 320 k-points, spin-polarised): 50 s on 16 vCPUs (Intel Xeon)."]}}